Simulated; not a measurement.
{"formula": "Ca3Ag5Ga6", "space_group": "Immm", "property": "orbital make-up of the electronic states", "method": {"name": "r²SCAN, with Löwdin's projections of the states", "program": "our DFT code", "known_error": "In our tests on 61 crystals, our DFT code and VASP agreed within 0.05 eV on a centre and 1 point on a share nine times in ten, but another choice of orbitals often changes a share by 10 to 60% of itself, and typically moves a centre by 0.1 eV, or by 0.3 for an early metal's d and 0.7 for a metal's p."}, "notes": ["Our DFT code projects the states on free atoms' orbitals, made orthogonal by Löwdin's method, and our own script averages over energy, so counts and shares are approximate.", "A shell's centre is the mean energy of the middle 80% of its filled states, over all its element's atoms, and its marks are the means around their 10% and 90% points. Its count includes its share of the bonds, so a formally empty shell has one too.", "Energies are from the Fermi level, and states are counted down to −12 eV, or −17 for Ga 4s and Ga 4p. A shell may have gaps between its marks, so its centre is a mean and needn't be a level. Weight in a distant band can pull a mark far out, and the centre too.", "Densities of states are of both spins, and are converged to about 5%, except beside narrow peaks and in dips. Those at the Fermi level are averaged over about 0.1 eV, so beside a steep edge they take in its tail.", "The rest of the states lies in shells that aren't named, such as most elements' outer s, or in no orbital, as between the atoms. Most metals' empty p shells aren't projected on, so their neighbours' counts and shares take in part of that weight.", "The empty d shell of Ca is projected on for the shares, and not for the counts.", "The d shell of Ca is wide enough to take in part of the neighbours' states, so its weight at the Fermi level can be too high."], "values": {"filled_shells": {"Ag 4d": {"electrons_per_atom": 9.8, "centre_eV": -5.31, "lower_mark_eV": -6.0, "upper_mark_eV": -4.3}, "Ga 4s": {"electrons_per_atom": 1.3, "centre_eV": -6.36, "lower_mark_eV": -9.5, "upper_mark_eV": -1.7}, "Ga 4p": {"electrons_per_atom": 2.5, "centre_eV": -3.09, "lower_mark_eV": -7.3, "upper_mark_eV": -0.5}}, "states_at_the_fermi_level_per_eV_per_atom": 0.34, "mean_states_per_eV_per_atom_in_ranges_from_the_fermi_level": {"−1.5 to 0 eV": 0.38, "−0.3 to 0 eV": 0.32, "0 to 0.3 eV": 0.4, "0 to 1.5 eV": 0.37}, "shares_at_the_fermi_level_percent": {"Ga 4p": 47, "Ca 3d": 24, "Ga 4s": 7, "Ag 4d": 6, "the rest": 17}, "states_at_the_fermi_level_per_eV_per_atom_of_its_element": {"Ca 3d": 0.39, "Ag 4d": 0.055, "Ga 4s": 0.053, "Ga 4p": 0.37}}, "structure": {"cell": {"a": 4.298, "b": 9.997, "c": 13.069}, "sites": [["Ca", "2a", 0, 0, 0], ["Ca", "4i", 0, 0, 0.3055], ["Ag", "2d", 0.5, 0, 0.5], ["Ag", "8l", 0, 0.359, 0.3307], ["Ga", "4h", 0, 0.2053, 0.5], ["Ga", "8l", 0, 0.2862, 0.1275]], "relaxed_in": "r²SCAN", "starting_structure": "a calculated one from the Alexandria database"}, "ground_state": {"method": "r²SCAN", "program": "our DFT code", "energy_above_hull_meV_per_atom": 81, "magnetic_order": "none"}, "notes_on_the_results": {"notes": ["Within 1.5 eV of the Fermi level the density of states, per eV and atom and averaged over about 0.1 eV, is highest (0.43) at −1.15 eV. Within 1.5 eV of the Fermi level it is lowest (0.31) at −0.15 eV."]}, "run_times": {"this_property": ["Our DFT code, r²SCAN single point with density of states, 2 runs (14 atoms, 9×9×9 k-mesh, 17×17×17 k-mesh for the density of states): 3.0 to 4.4 min each on 16 vCPUs (Intel Xeon).", "Of these, the runs added for the analysis of the shells (methods run: r²SCAN) used 70 vCPU-minutes.", "Of these, the runs added for the analysis of the Fermi level (methods run: r²SCAN) used 47 vCPU-minutes.", "A calculation may also rest on runs that weren't added for it."]}}